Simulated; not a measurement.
{"formula": "LaRuIr2Al4", "space_group": "R-3m", "property": "Mössbauer parameters", "of": {"nucleus": "193Ir"}, "method": {"name": "r²SCAN", "program": "dft", "known_error": "These runs use's own PAW data, which differ from the ground state's."}, "notes": ["Spin–orbit coupling is left out, which can move the gradients at and beside Ir. In our tests it moved some heavy elements' by next to nothing, and Bi's in Bi₂Se₃ by over half.", "The line was fitted to shifts from −2.26 to +0.26 mm/s, so one outside that range may be further off."], "values": {"sites": {"Ir": {"isomer_shift_mm_per_s": 0.27, "quadrupole_splitting_mm_per_s": -0.38, "Vzz_1e21_V_per_m2": -2.46, "asymmetry": 0, "Vzz_axis": "along c (towards a neighbouring Al)"}}}, "structure": {"cell": {"a": 4.216, "c": 27.055}, "sites": [["La", "3a", 0, 0, 0], ["Ru", "3b", 0, 0, 0.5], ["Ir", "6c", 0, 0, 0.2339], ["Al", "6c", 0, 0, 0.135], ["Al", "6c", 0, 0, 0.4102]], "relaxed_in": "r²SCAN", "starting_structure": "a calculated one from the Alexandria database"}, "ground_state": {"method": "r²SCAN", "program": "dft", "energy_above_hull_meV_per_atom": 63, "magnetic_order": "none"}, "notes_on_the_results": {"notes": ["The parameters are for atoms at rest. Velocities are for the γ ray of 73 keV. The splitting has the sign of eQVzz, for the ground level's tabulated quadrupole moment Q of +751 mb (Stone, IAEA, INDC(NDS)-0833, 2021).", "By Löwdin's projections in the DFT code, Ir's d orbitals hold 8.17 electrons, and dxy + dx²−y² − (dxz + dyz)/2 − dz² is +0.02, with z along the axis of Vzz. These counts move charge from anions to cations, so they compare only between sites with like neighbours, and to about 0.03 electron. A positive imbalance makes Vzz more positive, but uneven p orbitals, which aren't counted, often outweigh it.", "The isomer shift is against Ir metal, from the density at the nucleus by a straight line that is fitted to the measured shifts of 7 sites. So few sites make the known error itself unsure, and five of them are complex ions, which we calculated in salts of our own choice."]}, "run_times": {"this_property": ["r²SCAN single point with electric field gradients (8 atoms, 3,267 k-points): 1.8 min on 4 vCPUs (Intel Xeon).", "r²SCAN single point with electric field gradients on a coarser k-mesh as a check (8 atoms, 1,350 k-points): 47 s on 4 vCPUs (Intel Xeon).", "r²SCAN single point (8 atoms, 722 k-points): 22 s on 4 vCPUs (AMD EPYC).", "Together these used 12 vCPU-minutes."]}}